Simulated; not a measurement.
{"formula": "CaLaPdAg", "space_group": "F-43m", "property": "optical response and colour of a metal", "method": {"name": "r²SCAN", "program": "dft", "known_error": "In our tests on 21 metals, its reflectance near 633 nm missed the measured one by 4 percentage points in the median, but by 19 to 28 in copper, TiN and AuAl₂, and in an earlier test by 38 in VN."}, "notes": ["The spectrum is that of independent particles, without local fields or spin–orbit coupling. The free electrons' damping isn't calculated, but taken as 0.1 eV. The transitions between bands are smeared by 0.1 eV, and their lifetimes, which would smooth peaks and dips, are left out.", "A reflectance is a flat surface's at normal incidence, and the colour is that of its mirror reflection in daylight. They and ε are means over polarisations. The film is free-standing and has that mean ε, and the sunlight is AM1.5G. The sphere is far smaller than the wavelength, and a value for a range is a mean over photon energy. The dip is the lowest clear local minimum from 390 to 750 nm, and its place is only rough.", "r²SCAN puts the filled d bands of Ag too high, so any transitions from them begin too low, in a true metal by some tenths of an eV. r²SCAN misplaces the f levels of La, so the transitions from or to them are unreliable.", "The lowest plasmon is taken as the first energy at which ε₁ rises through zero with an ε₂ under 2, or under 5 if that zero is sharp. The strongest peak of energy loss can lie far higher. Over 8 eV ε₁ often grazes zero, so the plasmon can be many eV wide, and another zero could have counted. Its energy hasn't been tested against measurement."], "values": {"unscreened_plasma_energy_of_free_electrons_eV": 4.57, "lowest_plasmon_eV": 9.79, "interband_onset_eV": null, "reflectance_percent": {"450 nm": 37, "550 nm": 56, "633 nm": 49, "650 nm": 48}, "permittivity_at_633_nm": {"ε1": -0.11, "ε2": 15}, "dip_in_reflectance": {"wavelength_nm": 450, "reflectance_percent": 37}, "interband_ε2": {"0.5 eV": 75, "0.75 eV": 34, "1 eV": 12, "1.25 eV": 6.5, "1.5 eV": 9.0, "2 eV": 14, "3 eV": 8.5, "5 eV": 7.5}, "plasmonic_quality_−ε1/ε2_at_633_nm": 0.01, "colour_CIELAB": {"L*": 77, "a*": -10, "b*": 14, "C*": 17}, "sunlight_absorbed_by_an_opaque_piece_percent": 44, "daylight_through_a_10_nm_film_percent": 33, "absorption_of_a_small_sphere_in_water_um2_per_um3": {"400 to 700 nm": 25, "700 to 1350 nm": 11}, "mean_interband_ε2_from_800_to_2500_nm": 25}, "structure": {"cell": {"a": 7.339}, "sites": [["Ca", "4a", 0, 0, 0], ["La", "4b", 0.5, 0.5, 0.5], ["Pd", "4c", 0.25, 0.25, 0.25], ["Ag", "4d", 0.75, 0.75, 0.75]], "relaxed_in": "r²SCAN", "starting_structure": "a calculated one from the Alexandria database"}, "ground_state": {"method": "r²SCAN", "program": "dft", "energy_above_hull_meV_per_atom": 66, "magnetic_order": "none"}, "notes_on_the_results": {"notes": ["The mean ε₁ first rises through zero at 1.53 eV, but with an ε₂ of 10 that is too damped to count as a plasmon. The lowest zero that is sharp, or has little loss, is the plasmon at 9.79 eV.", "Up to 8 eV, the mean ε₂ of the transitions between bands has local peaks of 83 at 0.6 eV, 14 at 2.0 eV and 8.0 at 4.9 eV. It is already over 1 at 0.3 eV, the lowest energy that is looked at, so no onset is given. A clear window, in which it stays under 1 just above the plasmon, is looked for only where the plasmon lies under 5 eV.", "Between 0.5 and 5 eV, a small sphere of it in water absorbs with its most prominent peak at 3.64 eV, where its cross-section for each volume is 58 μm² per μm³ and ε is −0.73 + 5.3i. The sphere's plasmon needs ε₁ near −3.5 and a small ε₂."]}, "run_times": {"this_property": ["r²SCAN single point with independent-particle optics (4 atoms, 9×9×9 k-mesh, 81 bands, k·p interpolation between the k-points): 33 s on 4 vCPUs (AMD EPYC)."]}}